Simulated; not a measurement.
{"material": "amorphous In₃₂Sn₂₈Zn₂₀Zr₂₀ oxide", "nominal_atomic_percent": {"In": 12.12, "O": 62.12, "Sn": 10.61, "Zn": 7.58, "Zr": 7.58}, "how_its_cells_were_made": "The learned potential PET-MAD-S 1.6 cooled 6 melts of about 100 atoms (starting temperature 3700 to 4200 K) at 81 to 92 K/ps, with its pressure corrected to DFT's, to 45% of their starting temperature, and then to 300 K in a few ps. VASP, in r²SCAN+rVV10 without spin, then relaxed each glass's atoms and volume at 0 K. Springs kept the hot anions from pairing. So fast a quench leaves more disorder than a real glass has, and the composition may really crystallise or unmix.", "cell": "Number 5 of 6. One cell's values scatter about the glass's.", "atoms_in_the_cell": {"In": 12, "O": 62, "Sn": 10, "Zn": 8, "Zr": 8}, "structure": {"method": "A learned potential's quench, last relaxed in r²SCAN+rVV10 by our DFT code.", "cubic_cell_side_angstrom": 10.895, "positions_angstrom": {"In": [[10.14, 1.96, 1.06], [0.19, 5.67, 4.27], [6.18, 7.36, 2.2], [9.1, 8.04, 1.41], [5.42, 8.47, 5.4], [5.21, 0.35, 7.28], [4.12, 3.86, 5.59], [3.77, 5.07, 2.57], [9.94, 3.68, 8.48], [3.85, 1.62, 1.01], [3.76, 9.55, 1.65], [0.52, 9.82, 6.63]], "O": [[7.02, 10.08, 6.3], [10.29, 6.43, 0.22], [1.44, 9.65, 4.72], [1.72, 10.51, 8.19], [8.3, 0.89, 0.69], [9.11, 0.97, 3.94], [1.95, 8.68, 2.24], [3.54, 7.54, 5.91], [9.07, 5.35, 4.52], [7.69, 4.77, 6.75], [0.64, 1.17, 2.42], [3.26, 7.13, 8.65], [9.48, 8.84, 10.22], [10.54, 3.69, 10.76], [3.3, 0.43, 2.75], [5.17, 2.57, 10.6], [6.74, 7.18, 6.56], [7.2, 8.98, 1.46], [0.22, 0.93, 5.66], [7.36, 3.51, 0.59], [0.98, 8.15, 7.91], [0.53, 3.55, 4.17], [2.28, 4.45, 6.43], [3.35, 4.63, 9.42], [10.25, 9.69, 1.99], [6.11, 1.28, 2.97], [0.85, 2.52, 8.19], [4.14, 8.3, 10.84], [2.17, 6.2, 3.28], [2.8, 2.19, 5.02], [3.46, 1.59, 8.2], [7.09, 10.77, 9.51], [7.25, 3.66, 4.19], [2.43, 5.57, 0.72], [10.32, 3.82, 6.39], [10.59, 6.96, 2.7], [8.38, 2.14, 6.19], [5.03, 5.23, 4.32], [1.04, 7.0, 5.56], [8.57, 5.0, 9.43], [8.84, 1.99, 9.19], [6.18, 2.04, 8.31], [2.23, 2.46, 10.84], [0.62, 5.59, 8.65], [6.05, 6.43, 9.52], [5.33, 2.04, 5.74], [4.54, 9.72, 8.49], [0.0, 0.57, 10.43], [4.4, 8.34, 3.32], [3.6, 3.06, 2.58], [9.57, 10.47, 7.64], [1.21, 8.19, 10.55], [7.95, 6.27, 1.57], [2.56, 10.58, 10.76], [9.01, 7.33, 7.93], [5.19, 10.83, 0.76], [6.9, 7.48, 4.12], [9.62, 9.44, 5.24], [5.05, 5.95, 1.27], [4.46, 10.36, 5.45], [9.3, 3.45, 2.34], [5.14, 4.34, 7.33]], "Sn": [[8.67, 0.27, 5.87], [10.55, 7.33, 9.28], [7.41, 6.1, 8.19], [7.09, 1.93, 10.19], [4.47, 3.16, 8.79], [1.11, 2.72, 6.16], [1.76, 1.19, 9.39], [8.93, 4.81, 0.61], [4.51, 1.03, 4.21], [2.48, 8.0, 4.26]], "Zn": [[1.55, 4.3, 10.33], [8.35, 8.43, 6.45], [6.78, 3.05, 6.73], [6.94, 10.84, 1.83], [7.14, 2.88, 2.43], [5.62, 9.68, 10.13], [1.85, 2.43, 3.21], [0.78, 9.98, 0.66]], "Zr": [[1.17, 6.98, 1.38], [10.8, 10.65, 3.66], [9.1, 10.73, 9.55], [2.74, 9.03, 9.18], [9.23, 3.21, 4.57], [2.05, 6.34, 7.22], [4.27, 6.27, 10.27], [7.12, 5.61, 4.92]]}}, "density": {"method": "The volume that VASP's r²SCAN+rVV10 gave after the learned potential's quench.", "known_error": "It was 4% from the measured density (root mean square) in 45 oxide glasses and dense films.", "g_per_cm3": 6.18}, "thermal_conductivity": {"method": "Calculated by the harmonic theory of Allen and Feldman, in r²SCAN+rVV10 without spin, by our plane-wave PAW DFT code. That relaxed the cell's atoms again at its volume, to 0.003 eV/Å, and found its force constants by perturbation theory, at 500 eV and Γ. They were interpolated to 4×4×4 wavevectors, with the long-ranged forces of the Born charges. A mode's diffusivity sums its couplings to the others by the heat flux, and we gave that sum's delta function a Gaussian's standard deviation of 1 meV, which is four spacings of the lower half of the modes. The modes have Bose–Einstein statistics, and the structure is frozen at every temperature. Anharmonicity, the long free paths of sound waves, any electrons' heat and a film's interfaces are left out.", "known_error": "It usually reads low, and it failed its check on films. For about 55 bulk oxide glasses at room temperature, it gave a median 0.8 of the measured value, and 0.65 to 1.1 for eight in ten. About a quarter of those were measured as diffusivities, which we multiplied by our own heat capacities. For 19 oxide and nitride films the median was 0.8 too, but that range was 0.5 to 1.6, and it predicted the changes between one laboratory's films no better than assuming none. In–Zn and In–Ga–Zn oxides read 0.45 to 0.75, and no oxide of Hf or Zr could be checked. Other temperatures are nearly unchecked, and the cold values can be much lower still, as Si₃N₄'s was at 100 K.", "at_300_k_w_per_m_k": 0.834, "along_x_y_and_z_at_300_k_w_per_m_k": [0.837, 0.845, 0.82], "by_temperature_w_per_m_k": {"100 K": 0.45, "150 K": 0.602, "200 K": 0.708, "250 K": 0.783, "300 K": 0.834, "400 K": 0.897, "500 K": 0.931, "600 K": 0.951}}, "dielectric_response": {"method": "Perturbation theory in r²SCAN+rVV10 by our DFT code, on a shifted 2×2×2 mesh, with the ions' part from the harmonic modes at Γ. One soft mode can dominate that part in a cell.", "known_error": "These weren't themselves checked against measurements. In 356 oxide cells both constants were a median 2% above those of a method in VASP, whose static constant erred by about 25% against measured oxides. That one was 1.6 to 1.8 times too high for five of nine films with much La or Zr, and only 0.4 to 0.6 of the four highest measured constants, those of Nb₂O₅, SrTa₂O₆, LaLuO₃ and a bismuth borate.", "electronic_dielectric_constant": 4.29, "static_dielectric_constant": 16.0, "mean_born_charges_e": {"In": 3.35, "O": -2.22, "Sn": 4.03, "Zn": 2.2, "Zr": 4.94}}, "run_times": ["r²SCAN+rVV10 relaxation, perturbation theory with a field and Allen–Feldman sums in our DFT code (100 atoms): 565 s on 16 vCPUs (AMD EPYC)."]}